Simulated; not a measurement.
{"formula": "YZn4", "space_group": "I4/mmm", "property": "orbital make-up of the electronic states", "method": {"name": "r²SCAN, with Löwdin's projections of the states", "program": "our DFT code", "known_error": "In our tests on 61 crystals, our DFT code and VASP agreed within 0.05 eV on a centre and 1 point on a share nine times in ten, but another choice of orbitals often changes a share by 10 to 60% of itself, and typically moves a centre by 0.1 eV, or by 0.3 for an early metal's d and 0.7 for a metal's p."}, "notes": ["Our DFT code projects the states on free atoms' orbitals, made orthogonal by Löwdin's method, and our own script averages over energy, so counts and shares are approximate.", "A shell's centre is the mean energy of the middle 80% of its filled states, over all its element's atoms, and its marks are the means around their 10% and 90% points. Its count includes its share of the bonds, so a formally empty shell has one too.", "In our tests against measurement (in arXiv:1505.05245 and arXiv:2007.11150), r²SCAN put the d states of Zn and Cd 1.6 to 3.2 eV too high.", "Energies are from the Fermi level, and states are counted down to −17 eV. A shell may have gaps between its marks, so its centre is a mean and needn't be a level. Weight in a distant band can pull a mark far out, and the centre too.", "Densities of states are of both spins, and are converged to about 5%, except beside narrow peaks and in dips. Those at the Fermi level are averaged over about 0.1 eV, so beside a steep edge they take in its tail.", "The d shell of Y is wide enough to take in part of the neighbours' states, so its weight in the filled states and at the Fermi level can be too high."], "caution": "Some of these results are doubtful; see the notes after them.", "values": {"filled_shells": {"Y 4d": {"electrons_per_atom": 2.7, "centre_eV": -1.88, "lower_mark_eV": -6.2, "upper_mark_eV": -0.2}, "Zn 3d": {"electrons_per_atom": 10.0, "centre_eV": -7.4, "lower_mark_eV": -8.0, "upper_mark_eV": -6.8}}, "states_at_the_fermi_level_per_eV_per_atom": 0.47, "mean_states_per_eV_per_atom_in_ranges_from_the_fermi_level": {"−1.5 to 0 eV": 0.48, "−0.3 to 0 eV": 0.49, "0 to 0.3 eV": 0.46, "0 to 1.5 eV": 0.31}, "shares_at_the_fermi_level_percent": {"Y 4d": 54, "Zn 3d": 2, "the rest": 44}, "states_at_the_fermi_level_per_eV_per_atom_of_its_element": {"Y 4d": 1.27, "Zn 3d": 0.01}}, "structure": {"cell": {"a": 4.132, "c": 10.347}, "sites": [["Y", "2a", 0, 0, 0], ["Zn", "4d", 0, 0.5, 0.25], ["Zn", "4e", 0, 0, 0.3843]], "relaxed_in": "r²SCAN", "starting_structure": "a calculated one from the Alexandria database"}, "ground_state": {"method": "r²SCAN", "program": "our DFT code", "energy_above_hull_meV_per_atom": 10, "magnetic_order": "none"}, "notes_on_the_results": {"notes": ["Within 1.5 eV of the Fermi level the density of states, per eV and atom and averaged over about 0.1 eV, is highest (0.58) at −0.50 eV. It stays above half of that from −2.12 to +1.08 eV, which reaches beyond those 1.5 eV. Within 1.5 eV of the Fermi level it is lowest (0.16) at the upper end of that range.", "The rest of the states lies in shells that aren't named, such as most elements' outer s, or in no orbital, as between the atoms. At the Fermi level it is so large that the named shells are a poor description. Most metals' empty p shells aren't projected on, so their neighbours' counts and shares take in part of that weight."]}, "run_times": {"this_property": ["Our DFT code, r²SCAN single point with density of states (5 atoms, 9×9×9 k-mesh, 17×17×17 k-mesh for the density of states): 31 s on 4 vCPUs (AMD EPYC)."]}}